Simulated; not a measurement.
{"formula": "Sr2Ir3PtSn4", "space_group": "P-4m2", "property": "plasma frequency and Fermi velocity", "method": {"name": "r²SCAN", "program": "The DFT code and BoltzTraP2 26.3.1", "known_error": "In our tests on 28 metals, its plasma frequencies missed the measured ones by 13% in the median and were mostly too high, most of all in the magnets Fe and FeSn, at 1.7 and 2.6 times the measured."}, "notes": ["BoltzTraP2 interpolated the bands from 2040 irreducible k-points. The sums over the Fermi surface are at 300 K, without spin–orbit coupling. The plasma frequency is Drude's, unscreened. All electrons are taken to have one mean free path λ, which isn't calculated. Correlations that make electrons heavier are left out.", "These are the figures of the magnetic order that is given, and can change much with that order."], "caution": "The crystal's structure or ground state is in some doubt; see the notes after the results.", "structure": {"cell": {"a": 4.547, "c": 10.878}, "sites": [["Sr", "2g", 0, 0.5, 0.2465], ["Ir", "1a", 0, 0, 0], ["Ir", "2g", 0, 0.5, 0.6293], ["Pt", "1b", 0.5, 0.5, 0], ["Sn", "1c", 0.5, 0.5, 0.5], ["Sn", "1d", 0, 0, 0.5], ["Sn", "2g", 0, 0.5, 0.8709]], "relaxed_in": "r²SCAN", "starting_structure": "a calculated one from the Alexandria database"}, "values": {"plasma_frequency_eV": 3.21, "rms_fermi_velocity_1e5_m_per_s": 3.59, "resistivity_times_mean_free_path_1e-16_ohm_m2": 19.0, "lowest_plasma_frequency_eV": 1.98, "highest_plasma_frequency_eV": 3.67, "resistivity_times_mean_free_path_along_best_axis_1e-16_ohm_m2": 14.8, "resistivity_times_mean_free_path_along_worst_axis_1e-16_ohm_m2": 45.6}, "ground_state": {"method": "r²SCAN", "program": "dft", "energy_above_hull_meV_per_atom": 30, "magnetic_order": "antiferromagnetic", "kind_of_order_is_decided_in_this_method": false}, "notes_on_the_results": {"notes": ["The plasma frequency is 3.67 eV in the ab plane and 1.98 along c, with a root mean square of 3.21. On their own k-mesh, these sums have 0.69 states per eV and atom at the Fermi level.", "The resistivity times λ is 14.8 × 10⁻¹⁶ Ω m² in the ab plane and 45.6 along c, with a harmonic mean of 19.0.", "The remaining notes are on the crystal's structure and ground state.", "The magnetic order is undecided, since the lowest states are too close to rank with confidence. DFT often gives a metal weak moments that the real one lacks, so this one's may not be real.", "Spin–orbit coupling takes the ground state's largest spin moment from 0.25 to 0.15 μB."]}, "run_times": {"this_property": ["r²SCAN single point with band energies, 17 runs (20 atoms, 192 k-points, spin-polarised): from 79 s (bands at 24 k-points) to 9.0 min (bands at 392 k-points) on 16 vCPUs, summing to 99 min.", "BoltzTraP2, band interpolation and Boltzmann transport, 6 runs (20 atoms, 22 bands): from 4 s (24 irreducible k-points) to 35 s (2,040 irreducible k-points) on 4 vCPUs, summing to 69 s.", "Together these used 26 vCPU-hours."]}}